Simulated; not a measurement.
{"formula": "Y6In2CO", "space_group": "Fm-3m", "property": "orbital make-up of the electronic states", "method": {"name": "r²SCAN, with Löwdin's projections of the states", "program": "our DFT code", "known_error": "In our tests on 61 crystals, our DFT code and VASP agreed within 0.05 eV on a centre and 1 point on a share nine times in ten, but another choice of orbitals often changes a share by 10 to 60% of itself, and typically moves a centre by 0.1 eV, or by 0.3 for an early metal's d and 0.7 for a metal's p."}, "notes": ["Our DFT code projects the states on free atoms' orbitals, made orthogonal by Löwdin's method, and our own script averages over energy, so counts and shares are approximate.", "A shell's centre is the mean energy of the middle 80% of its filled states, over all its element's atoms, and its marks are the means around their 10% and 90% points. Its count includes its share of the bonds, so a formally empty shell has one too.", "What a shell has below the lowest energy that is counted, as in the 2s bands of N, O and F, is left out, so its count can be short.", "Energies are from the Fermi level, and states are counted down to −12 eV, or −17 for In 5s. A shell may have gaps between its marks, so its centre is a mean and needn't be a level. Weight in a distant band can pull a mark far out, and the centre too.", "Densities of states are of both spins, and are converged to about 5%, except beside narrow peaks and in dips. Those at the Fermi level are averaged over about 0.1 eV, so beside a steep edge they take in its tail.", "The rest of the states lies in shells that aren't named, such as most elements' outer s, or in no orbital, as between the atoms. Most metals' empty p shells aren't projected on, so their neighbours' counts and shares take in part of that weight.", "The d shell of Y is wide enough to take in part of the neighbours' states, so its weight in the filled states and at the Fermi level can be too high.", "These states are calculated without spin–orbit coupling, which would split In 5p."], "values": {"filled_shells": {"Y 4d": {"electrons_per_atom": 1.9, "centre_eV": -2.31, "lower_mark_eV": -6.4, "upper_mark_eV": -0.4}, "In 5s": {"electrons_per_atom": 1.1, "centre_eV": -5.95, "lower_mark_eV": -6.6, "upper_mark_eV": -4.9}, "In 5p": {"electrons_per_atom": 2.6, "centre_eV": -1.87, "lower_mark_eV": -3.2, "upper_mark_eV": -1.2}, "C 2p": {"electrons_per_atom": 3.3, "centre_eV": -2.71, "lower_mark_eV": -3.2, "upper_mark_eV": -1.9}, "O 2p": {"electrons_per_atom": 4.9, "centre_eV": -6.21, "lower_mark_eV": -6.4, "upper_mark_eV": -5.0}}, "states_at_the_fermi_level_per_eV_per_atom": 0.41, "mean_states_per_eV_per_atom_in_ranges_from_the_fermi_level": {"−1.5 to 0 eV": 0.47, "−0.3 to 0 eV": 0.38, "0 to 0.3 eV": 0.49, "0 to 1.5 eV": 0.84}, "shares_at_the_fermi_level_percent": {"Y 4d": 94, "C 2p": 1, "O 2p": 1, "In 5p": 1, "the rest": 3}, "states_at_the_fermi_level_per_eV_per_atom_of_its_element": {"Y 4d": 0.64, "In 5s": 0.001, "In 5p": 0.012, "C 2p": 0.034, "O 2p": 0.028}}, "structure": {"cell": {"a": 9.682}, "sites": [["Y", "24e", 0.2486, 0, 0], ["In", "8c", 0.25, 0.25, 0.25], ["C", "4a", 0, 0, 0], ["O", "4b", 0.5, 0.5, 0.5]], "relaxed_in": "r²SCAN", "starting_structure": "a calculated one from the Alexandria database"}, "ground_state": {"method": "r²SCAN", "program": "our DFT code", "energy_above_hull_meV_per_atom": 0, "magnetic_order": "none"}, "notes_on_the_results": {"notes": ["Within 1.5 eV of the Fermi level the density of states, per eV and atom and averaged over about 0.1 eV, is highest (1.83) at the upper end of that range. Within 1.5 eV of the Fermi level it is lowest (0.057) at −0.80 eV."]}, "run_times": {"this_property": ["Our DFT code, r²SCAN single point with density of states (10 atoms, 7×7×7 k-mesh, 12×12×12 k-mesh for the density of states): 35 s on 4 vCPUs (AMD EPYC)."]}}